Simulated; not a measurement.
{"material": "amorphous SiO₂/largely crystalline HfO₂ with an oxide layer of Zr, at 10.9×10¹⁴ cations/cm²", "family": "thinner and thicker dipole layers between amorphous silica and largely crystalline hafnia", "design": {"dopant": "Zr", "codopant": null, "share": 50, "cations": 12}, "added_cations_1e14_per_cm2": {"Zr": 10.88}, "method": "Learned potentials made this structure. NEP89 quenched the two films, and PET-MAD relaxed them, and then, with every mass set to 25 u, melted the middle of the stack at 5000 K, held it at 3200 K for 4.5 ps, cooled it to 1400 K in 9 ps and then to 100 K, and relaxed it. r²SCAN at 500 eV (PAW, Γ point, dipole correction) then relaxed it for up to 12 steps, towards 0.12 eV/Å. Atoms tagged 0 stayed where the potentials put them, and those tagged 2 moved as one body. The undoped stacks' and crystalline oxides' values were calculated beforehand in the DFT code, with the same PAW files. A threshold shift is the vacuum step of a blank, which is the same stack with a layer of HfO₂, less this stack's. The blank's layer has as many cations as this one. What HSE06 adds to the blank is taken from a blank with eight. No cell was tested for whether bonds still join the silica to the hafnia.", "check_against_measurements": "At this dose the method failed its check. With La, Al and Y, mean shifts from the blank were 0.37 V off, where predicting no shift gives 0.29, though the three came out in the measured order. From the stack with no layer, which wasn't the check's zero, they were 0.20 V off. The measured values were interpolated or scaled from other doses, and the other elements and quantities are unchecked at this one. No measured shift was compared for Zr.", "limits": "There is no silicon channel, gate metal or fixed charge, and the layer was put at the interface by hand. The potentials have no explicit long-range electrostatics. PET-MAD's energies favour large dipoles more than r²SCAN's do, so it probably exaggerates differences between layers. The slab's free faces can set its gap. The melt's height is fixed by an assumed volume for each oxide, which the added thickness mostly repeats.", "note": "This is one small glass. Its step scatters from glass to glass by 0.6 to 1.2 V, depending on the layer, so only the mean of many is a prediction. A state's shares are as the DFT code divides it among the atoms, and another division would give other shares.", "zero_of_the_shifts": "The blank only adds HfO₂ to HfO₂, which should shift nothing, yet its vacuum step lies 0.41 ± 0.05 V from that of the stack with no layer, for an unknown cause. So the zero of these shifts is unsure by about that much, and those from the blank were mostly more negative than the measured ones. This layer's mean shift is negative from the blank and positive from the stack with no layer, so the calculation doesn't show which way it moves a threshold.", "threshold_shift_of_all_cells_V": {"mean": -0.118, "standard_error": 0.066, "cells": 128, "mean_from_the_stack_with_no_layer": 0.292}, "r2SCAN": {"vacuum_step_hafnia_less_silica_eV": -2.297, "slab_gap_eV": 4.045, "highest_filled_state_shares": {"O": 0.94, "Si": 0.0, "Hf": 0.02, "Zr": 0.03}, "lowest_empty_state_shares": {"O": 0.39, "Si": 0.0, "Hf": 0.28, "Zr": 0.34}, "threshold_shift_V": 0.442, "largest_force_left_eV_per_angstrom": 0.049, "dopants": {"Zr": {"effective_coordination_number": 5.09, "oxygen_bond_angstrom": 2.066, "share_of_its_oxygens_on_Si": 0.35, "share_of_its_oxygens_on_Hf": 0.42}}, "Si_O_Si_bridges": 41, "oxygens_on_one_Si": 14, "O_O_bonds": 0}, "structure_from_the_learned_potentials": {"cell_angstrom": [10.5, 10.5, 31.0], "elements": "O O Si O O Si O Si Si O O O Si O O O O O O O O O O Si O O O O O Si Si O Si Si O O O O Si O O O O Si Si O Si Si Si O O Si Si O Si O O O Si O O O Si O Si O O Si O O O Si O O Hf O O O Hf O Hf O O O O O O Hf O O Hf O O O O O Hf O Hf O Hf O Hf O Hf Hf O Hf Hf Hf O Hf O O Hf O O Hf O Hf O Hf O O O O O O O O Hf Hf O Hf O O O O Hf O Hf O O O O O O O Zr O O Zr Zr Zr Zr Zr Zr O O O O O O O O Zr O Zr Zr O O Zr O O Zr O O O O O", "tags": "101110010000011110111100011001100101111000100010100000101101001000011010121221211211122112111121122211222212222121212122112212211112111222211212111111111111111111111111111111111111", "positions_angstrom": [[6.866, 6.961, 11.31], [4.267, 9.809, 8.982], [1.997, 9.035, 12.266], [3.36, 7.667, 15.028], [9.655, 3.994, 13.886], [1.011, 0.326, 6.934], [6.202, 9.382, 7.061], [7.166, 0.17, 12.351], [4.406, 6.244, 7.403], [1.91, 1.123, 5.833], [3.037, 5.492, 7.794], [6.726, 3.792, 5.374], [10.164, 8.204, 6.822], [1.172, 6.425, 10.094], [0.315, 2.195, 12.313], [1.511, 7.736, 13.181], [8.401, 3.147, 11.799], [7.624, 4.59, 7.792], [2.134, 8.982, 10.615], [5.704, 0.046, 13.1], [5.81, 9.177, 19.569], [3.036, 0.894, 10.511], [8.337, 10.475, 8.052], [10.288, 6.881, 9.363], [7.386, 8.302, 9.1], [1.863, 3.954, 9.527], [7.762, 9.384, 11.56], [5.408, 3.419, 7.655], [9.9, 5.67, 8.357], [1.765, 7.621, 14.811], [6.215, 6.414, 12.678], [10.489, 1.35, 7.64], [3.357, 1.663, 6.36], [1.426, 4.948, 10.733], [8.288, 2.269, 6.72], [4.511, 3.092, 12.067], [7.138, 5.325, 13.427], [4.852, 5.747, 12.15], [7.827, 8.036, 10.638], [9.252, 4.658, 5.87], [2.946, 2.609, 7.641], [0.332, 9.541, 6.209], [0.928, 10.201, 12.625], [2.288, 4.052, 7.969], [7.985, 3.82, 6.402], [8.599, 2.178, 9.356], [7.59, 2.57, 10.568], [4.647, 9.438, 7.441], [2.758, 10.108, 9.566], [0.233, 6.815, 6.187], [1.908, 10.267, 8.159], [6.268, 4.406, 8.645], [8.918, 1.454, 7.958], [4.84, 5.424, 6.037], [1.089, 1.176, 13.292], [10.433, 8.205, 8.436], [3.886, 4.487, 14.215], [6.528, 3.69, 10.05], [7.622, 9.087, 7.715], [9.282, 7.332, 10.55], [4.16, 0.255, 6.587], [5.475, 5.844, 8.612], [9.868, 3.504, 12.379], [4.175, 7.852, 7.193], [10.364, 5.351, 6.825], [8.543, 8.26, 6.662], [1.026, 4.237, 6.968], [3.926, 4.508, 12.601], [5.936, 7.65, 13.695], [4.233, 2.712, 5.443], [6.776, 1.275, 11.173], [5.255, 3.833, 6.059], [8.137, 4.53, 21.166], [6.682, 0.764, 25.566], [7.15, 2.687, 21.494], [6.685, 4.263, 25.576], [1.431, 0.761, 25.567], [5.489, 0.404, 21.874], [2.726, 9.504, 25.198], [8.33, 9.851, 19.747], [7.068, 3.244, 17.585], [9.452, 2.511, 23.807], [2.8, 0.916, 21.739], [1.02, 0.654, 17.676], [5.586, 2.445, 20.335], [9.124, 7.763, 25.619], [6.73, 6.01, 23.614], [4.461, 4.272, 20.14], [0.45, 2.366, 19.911], [6.727, 9.513, 23.609], [1.59, 5.965, 21.463], [0.317, 0.799, 22.029], [2.909, 4.305, 21.685], [8.066, 0.813, 21.806], [6.731, 2.52, 23.612], [6.577, 4.79, 16.222], [9.71, 4.139, 19.701], [1.479, 6.007, 23.614], [2.729, 2.507, 25.2], [6.683, 7.764, 25.568], [6.901, 9.489, 21.401], [5.659, 4.332, 21.944], [7.978, 9.51, 25.193], [4.199, 9.506, 23.807], [0.065, 0.761, 24.093], [7.979, 2.509, 25.197], [2.838, 7.586, 21.58], [7.979, 6.01, 25.2], [2.728, 6.005, 25.202], [0.064, 7.76, 24.094], [3.872, 7.757, 25.625], [4.214, 0.841, 20.315], [3.877, 4.256, 25.626], [0.317, 4.221, 21.873], [5.313, 7.758, 24.097], [0.344, 7.785, 21.903], [4.201, 6.008, 23.814], [9.581, 0.811, 20.44], [1.431, 7.757, 25.57], [0.068, 4.261, 24.097], [8.464, 2.809, 16.07], [1.752, 9.457, 21.571], [9.124, 0.758, 25.618], [9.45, 9.511, 23.801], [8.46, 4.52, 18.282], [3.872, 0.752, 25.62], [1.481, 2.517, 23.613], [3.3, 9.538, 20.288], [0.11, 6.064, 19.915], [2.65, 1.562, 13.409], [4.126, 7.702, 19.963], [5.318, 4.26, 24.101], [5.623, 7.844, 21.943], [1.73, 2.646, 21.545], [3.058, 2.632, 19.789], [4.204, 2.51, 23.813], [1.477, 9.508, 23.611], [9.127, 4.258, 25.62], [5.313, 0.758, 24.094], [8.112, 7.643, 21.118], [6.841, 6.106, 21.52], [1.434, 4.26, 25.575], [8.759, 9.935, 16.406], [9.452, 6.01, 23.81], [1.048, 8.952, 15.572], [1.048, 6.523, 15.787], [8.447, 7.922, 18.095], [3.357, 5.454, 17.018], [9.751, 8.052, 16.446], [3.642, 0.579, 18.296], [3.448, 10.267, 15.755], [2.235, 9.603, 17.253], [8.216, 4.897, 14.988], [4.093, 1.182, 12.15], [4.543, 4.222, 16.045], [4.815, 0.98, 16.677], [1.92, 2.376, 18.054], [5.751, 2.471, 15.857], [8.189, 0.654, 13.501], [0.55, 7.907, 18.033], [6.649, 1.076, 17.901], [0.905, 4.195, 18.141], [10.482, 4.572, 11.346], [8.413, 2.399, 19.82], [2.489, 4.842, 11.93], [4.732, 8.985, 14.458], [3.256, 2.613, 16.618], [7.13, 9.584, 17.917], [9.708, 7.984, 19.81], [5.512, 6.09, 19.998], [5.242, 3.85, 18.271], [9.006, 1.099, 15.237], [3.472, 9.481, 12.814], [3.165, 8.002, 18.176], [1.785, 6.092, 17.848], [0.384, 9.648, 20.068], [0.373, 1.219, 14.751], [5.854, 9.579, 16.283], [2.892, 5.847, 19.707], [8.833, 6.7, 15.436]]}, "structure_after_r2SCAN": {"cell_angstrom": [10.5, 10.5, 31.0], "elements": "O O Si O O Si O Si Si O O O Si O O O O O O O O O O Si O O O O O Si Si O Si Si O O O O Si O O O O Si Si O Si Si Si O O Si Si O Si O O O Si O O O Si O Si O O Si O O O Si O O Hf O O O Hf O Hf O O O O O O Hf O O Hf O O O O O Hf O Hf O Hf O Hf O Hf Hf O Hf Hf Hf O Hf O O Hf O O Hf O Hf O Hf O O O O O O O O Hf Hf O Hf O O O O Hf O Hf O O O O O O O Zr O O Zr Zr Zr Zr Zr Zr O O O O O O O O Zr O Zr Zr O O Zr O O Zr O O O O O", "tags": "101110010000011110111100011001100101111000100010100000101101001000011010121221211211122112111121122211222212222121212122112212211112111222211212111111111111111111111111111111111111", "positions_angstrom": [[6.883, 6.932, 11.246], [4.267, 9.809, 8.982], [1.96, 9.079, 12.133], [3.239, 7.678, 14.863], [9.666, 3.991, 13.82], [1.011, 0.326, 6.934], [6.202, 9.382, 7.061], [7.154, 0.166, 12.289], [4.406, 6.244, 7.403], [1.91, 1.123, 5.833], [3.037, 5.492, 7.794], [6.726, 3.792, 5.374], [10.164, 8.204, 6.822], [1.19, 6.44, 10.059], [0.39, 2.277, 12.189], [1.427, 7.763, 12.971], [8.398, 3.092, 11.793], [7.624, 4.59, 7.792], [2.086, 8.99, 10.508], [5.699, 0.02, 13.034], [5.794, 9.178, 19.277], [3.013, 0.914, 10.462], [8.337, 10.475, 8.052], [10.288, 6.881, 9.363], [7.386, 8.302, 9.1], [1.837, 3.94, 9.516], [7.757, 9.369, 11.541], [5.408, 3.419, 7.655], [9.9, 5.67, 8.357], [1.659, 7.658, 14.591], [6.15, 6.362, 12.551], [10.489, 1.35, 7.64], [3.357, 1.663, 6.36], [1.376, 4.956, 10.686], [8.288, 2.269, 6.72], [4.492, 3.116, 11.899], [7.036, 5.227, 13.282], [4.789, 5.759, 11.939], [7.842, 8.025, 10.619], [9.252, 4.658, 5.87], [2.946, 2.609, 7.641], [0.332, 9.541, 6.209], [0.936, 10.276, 12.516], [2.288, 4.052, 7.969], [7.985, 3.82, 6.402], [8.599, 2.178, 9.356], [7.578, 2.567, 10.546], [4.647, 9.438, 7.441], [2.756, 10.121, 9.528], [0.233, 6.815, 6.187], [1.908, 10.267, 8.159], [6.268, 4.406, 8.645], [8.918, 1.454, 7.958], [4.84, 5.424, 6.037], [1.148, 1.248, 13.169], [10.433, 8.205, 8.436], [3.912, 4.525, 14.048], [6.536, 3.703, 10.053], [7.622, 9.087, 7.715], [9.306, 7.346, 10.561], [4.16, 0.255, 6.587], [5.475, 5.844, 8.612], [9.868, 3.524, 12.302], [4.175, 7.852, 7.193], [10.364, 5.351, 6.825], [8.543, 8.26, 6.662], [1.026, 4.237, 6.968], [3.892, 4.519, 12.444], [5.853, 7.57, 13.595], [4.233, 2.712, 5.443], [6.734, 1.267, 11.116], [5.255, 3.833, 6.059], [8.081, 4.622, 20.826], [6.642, 0.876, 25.232], [7.098, 2.792, 21.165], [6.645, 4.376, 25.241], [1.391, 0.874, 25.232], [5.453, 0.5, 21.537], [2.686, 9.617, 24.863], [8.31, 9.922, 19.44], [7.034, 3.223, 17.43], [9.412, 2.624, 23.472], [2.742, 1.04, 21.421], [0.88, 0.777, 17.374], [5.51, 2.553, 20.069], [9.083, 7.876, 25.284], [6.69, 6.123, 23.28], [4.387, 4.389, 19.852], [0.357, 2.486, 19.582], [6.687, 9.626, 23.274], [1.54, 6.064, 21.144], [0.254, 0.933, 21.689], [2.845, 4.398, 21.402], [8.033, 0.942, 21.453], [6.691, 2.633, 23.278], [6.54, 4.802, 16.06], [9.655, 4.265, 19.346], [1.439, 6.12, 23.28], [2.689, 2.62, 24.866], [6.643, 7.877, 25.233], [6.855, 9.578, 21.074], [5.61, 4.45, 21.63], [7.938, 9.623, 24.858], [4.159, 9.619, 23.472], [0.025, 0.874, 23.758], [7.939, 2.622, 24.862], [2.777, 7.684, 21.278], [7.939, 6.123, 24.865], [2.687, 6.118, 24.867], [0.024, 7.873, 23.759], [3.832, 7.87, 25.29], [4.143, 0.973, 20.006], [3.837, 4.368, 25.292], [0.258, 4.336, 21.558], [5.273, 7.87, 23.762], [0.291, 7.902, 21.563], [4.161, 6.121, 23.479], [9.531, 0.924, 20.084], [1.39, 7.87, 25.235], [0.028, 4.374, 23.762], [8.411, 2.803, 15.944], [1.729, 9.567, 21.25], [9.083, 0.871, 25.283], [9.41, 9.624, 23.466], [8.42, 4.643, 17.944], [3.831, 0.865, 25.285], [1.441, 2.63, 23.279], [3.329, 9.634, 20.053], [0.069, 6.165, 19.586], [2.715, 1.596, 13.309], [4.086, 7.792, 19.671], [5.278, 4.373, 23.766], [5.579, 7.936, 21.631], [1.649, 2.754, 21.213], [2.972, 2.756, 19.475], [4.163, 2.623, 23.478], [1.437, 9.621, 23.276], [9.086, 4.371, 25.286], [5.272, 0.871, 23.76], [8.071, 7.739, 20.819], [6.798, 6.21, 21.19], [1.394, 4.373, 25.24], [8.708, 9.979, 16.194], [9.411, 6.123, 23.476], [0.938, 9.009, 15.303], [0.907, 6.576, 15.56], [8.399, 7.943, 17.83], [3.298, 5.522, 16.779], [9.656, 8.076, 16.168], [3.485, 0.646, 18.039], [3.368, 10.276, 15.547], [2.09, 9.682, 17.01], [8.159, 4.908, 14.839], [4.141, 1.204, 12.035], [4.538, 4.268, 15.871], [4.732, 1.014, 16.443], [1.834, 2.474, 17.729], [5.732, 2.486, 15.67], [8.2, 0.701, 13.388], [0.504, 8.041, 17.757], [6.498, 1.072, 17.725], [0.838, 4.297, 17.833], [10.402, 4.626, 11.263], [8.294, 2.5, 19.401], [2.403, 4.83, 11.906], [4.666, 8.948, 14.302], [3.227, 2.653, 16.358], [7.067, 9.602, 17.632], [9.685, 8.107, 19.519], [5.463, 6.178, 19.68], [5.18, 3.896, 18.031], [9.061, 1.155, 15.089], [3.449, 9.489, 12.669], [3.083, 8.106, 17.928], [1.73, 6.183, 17.572], [0.376, 9.781, 19.745], [0.429, 1.32, 14.622], [5.79, 9.598, 16.048], [2.843, 5.933, 19.43], [8.694, 6.772, 15.146]]}, "run_times": ["melt and quench of 2 cells with the learned potential PET-MAD, 64 runs (180 atoms): 3,702 to 5,894 s each on 4 vCPUs (AMD EPYC, Intel Xeon).", "r²SCAN relaxation, 128 runs (180 atoms): 91 to 1,520 s each on 16 vCPUs (AMD EPYC, Intel Xeon).", "HSE06 single point, 4 runs (180 atoms): 464 to 622 s each on 16 vCPUs (AMD EPYC)."]}